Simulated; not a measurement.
{"formula": "ZnNi4O8", "space_group": "R-3m", "property": "infrared spectrum", "method": {"name": "PBEsol+U (U = 6.2 eV on Ni), from the harmonic vibrations at Γ and the Born charges", "program": "dft", "known_error": "In our tests of r²SCAN on 200 measured infrared and Raman lines of 41 crystals, half of the frequencies were within 1.6% and nine in ten within 7%, soft ones worst, but no intensity was compared with a measurement; none of those tests was on a magnet or was in PBEsol+U."}, "notes": ["By symmetry, the optical modes are 3A1g + 4Eg, seen in Raman spectra alone; 6A2u + 8Eu, seen in infrared spectra alone; and 2A1u + A2g, seen in neither.", "Only a few kinds of bond are examined in naming a mode's motion, so it may also stretch others.", "The magnetic order has less symmetry than the atoms, and the modes are averaged over its domains, so any splitting that it causes is left out.", "The lines are at their harmonic, transverse frequencies. Stability away from Γ wasn't calculated. Intensities are areas, averaged over directions and for a mole of the formula as it's written. A relative one has the largest as 100, and is null where symmetry forbids the line. Brackets give the direction of the field that is absorbed. Only the main shares of the kinetic energy are given.", "The remaining notes are on the crystal's structure and ground state.", "In our tests on oxides of divalent Mn or Ni, the gap in r²SCAN with a U was mostly too narrow, by up to 1.8 eV.", "r²SCAN+U can choose the wrong magnetic order, or give one to a crystal that really has none."], "structure": {"cell": {"a": 5.654, "c": 14.815}, "sites": [["Zn", "3a", 0, 0, 0], ["Ni", "3b", 0, 0, 0.5], ["Ni", "9d", 0.5, 0, 0.5], ["O", "6c", 0, 0, 0.2305], ["O", "18h", 0.1539, 0.8461, 0.099]], "relaxed_in": "r²SCAN+U (U = 2.4 eV on Ni)", "starting_structure": "a calculated one from the Alexandria database"}, "values": {"infrared_active_lines": 14, "strongest_line_cm-1": null}, "ground_state": {"method": "r²SCAN+U", "program": "dft", "energy_above_hull_meV_per_atom": 89, "magnetic_order": "antiferromagnetic"}, "notes_on_the_results": {"notes": ["In r²SCAN+U the gap is under 0.3 eV, so the crystal was relaxed again in PBEsol+U, with a U of 6.2 eV on Ni. These results are for that crystal, and the structure that is given is the one from which it began. The new cell is 0.4% larger, and its gap on the k-mesh is 0.20 eV. In PBEsol+U the least direct gap is only 0.20 eV, under our limit of 0.3 eV, below which the response to a field may not be converged. So the spectrum's numbers are only as calculated, and none but the number of lines counts as a value.", "The Born charges, as means over directions and each element's atoms, are 2.45 for Zn, 2.40 for Ni and −1.51 for O. A line's dipole needn't follow from the mean Born charges, since their principal values run from 1.65 to 4.05 for Zn, from 0.37 to 5.06 for Ni and from −2.59 to −0.17 for O.", "The highest longitudinal wave lies at 661 cm⁻¹."]}, "run_times": {"this_property": ["PBEsol+U single point, 2 runs (26 atoms, 36 k-points, spin-polarised): 27 to 28 s each on 4 vCPUs (AMD EPYC).", "PBEsol+U single point, 2 runs (26 atoms, spin-polarised): 22 s (150 k-points) and 31 s (192 k-points) on 16 vCPUs (AMD EPYC).", "PBEsol+U search for the lowest filling of the orbitals (26 atoms, 12 k-points, spin-polarised, light settings): 46 s on 4 vCPUs (AMD EPYC).", "PBEsol+U relaxation (26 atoms, 72 k-points, spin-polarised, 6 steps): 31 s on 16 vCPUs (AMD EPYC).", "PBEsol+U single point with band energies, 3 runs (26 atoms, 150 k-points, spin-polarised): from 18 s (bands at 9 k-points) to 66 s (bands at 160 k-points) on 16 vCPUs (AMD EPYC), summing to 1.7 min.", "PBEsol+U DFPT Γ-point phonons, permittivity and Born charges with their ground state (26 atoms, 150 k-points, further k-points of its own for the field's response, spin-polarised): 32 min on 16 vCPUs (AMD EPYC).", "Together these used 9.5 vCPU-hours."]}}